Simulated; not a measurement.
{"material": "amorphous Ti₅₉Hf₄₁ oxide", "family": "amorphous high-κ oxides", "design": {"base": "Hf", "second": "Ti", "second_percent": 59, "third": null, "third_percent": 0, "fourth": null, "fourth_percent": 0, "nitrogen": 0}, "nominal_atomic_percent": {"Hf": 13.67, "O": 66.67, "Ti": 19.67}, "method": "One cell of this glass, which learned potentials quenched from the melt and DFT then relaxed. One cell's values scatter about the glass's. Springs kept the hot anions from pairing. So fast a quench leaves more disorder than a real glass has, and the composition may really crystallise or unmix. VASP then calculated the cells in r²SCAN+rVV10 at one k-point, without spin. A cell counts as relaxed if no force is over 0.15 eV/Å. A learned potential proposes how the ions follow a strain or a field, and directions in which it slides are pinned. That can leave one cell's modulus a fifth too high. The moduli are Voigt's averages, an upper bound. Neighbours are counted within 1.32 times the cation's usual distance to its three nearest anions, and their means are over the cations. The mean bond length averages each kind of bond's median. The formation energy is from the elements' crystals and molecules, whose runs had their own cutoff and k-meshes, with no correction. The electrons' responses are plain r²SCAN's. The spectrum is of independent electrons on a finer mesh, with the empty bands raised by HSE06's shift. Tauc's line is fitted where α is 30,000 to 200,000 per cm, and no gap is given where it ends well below the cells' lowest transitions. The index is at 633 nm, from ε∞ in a finite field, with that spectrum's dispersion.", "check_against_measurements": {"summary": "Against measurements on dense films and bulk glasses of oxides and oxynitrides, this method's mean error, and its root-mean-square error in a change, were: density 1% low and 5% (45 cases); Young's modulus 18% low and 21% (29 cases); index 1% high and 3% (34 cases); dielectric constant κ 3% low and 37% (76 cases); Tauc gap 13% low and 23% (31 cases, and 1 with no value). Over amorphous materials of all sorts, they were 1% high and 2% for 50 bond lengths, and 1% high and 13% for 53 coordination numbers. No formation energy or thermal conductivity was compared.", "properties": {"density": {"bar": "met", "least_change_taken_as_resolved": "12%"}, "Young's modulus": {"bar": "missed, with an error in a change of 21% (23% among films), against a bar of 11% and 64% for predicting no change", "least_change_taken_as_resolved": "26%"}, "refractive index": {"bar": "missed, with an error in a change of 4.1% among films, against a bar of 3.5% and 19% for predicting no change", "least_change_taken_as_resolved": "7%"}, "dielectric constant κ": {"bar": "missed, with an error in a change of 37% (45% among films), against a bar of 15% and 90% for predicting no change", "least_change_taken_as_resolved": "57%"}, "Tauc gap": {"bar": "missed, with an error in a change of 23%, against a bar of 9% and 39% for predicting no change", "least_change_taken_as_resolved": "26%"}, "mean bond length": {"bar": "missed, with an error in a change of 2.7% among films, against a bar of 2% and 22% for predicting no change", "least_change_taken_as_resolved": "4%"}, "mean coordination number": {"bar": "missed, with an error in a change of 13% (15% among films), against a bar of 10% and 69% for predicting no change", "least_change_taken_as_resolved": "17%"}}}, "atoms_in_the_cell": {"Hf": 14, "O": 68, "Ti": 20}, "density_g_per_cm3": 6.569, "youngs_modulus_gpa": 153.914, "mean_coordination": 6.324, "mean_bond_length_angstrom": 2.035, "formation_energy_ev_per_atom": -3.491, "static_dielectric_constant": 27.132, "refractive_index": 2.325, "tauc_gap_ev": 4.0, "bulk_modulus_gpa": 138.08, "shear_modulus_gpa": 58.557, "electronic_dielectric_constant": 5.137, "hse06_gap_between_levels_at_gamma_ev": 4.195, "failures": [], "structure_from_the_learned_potential": {"cubic_cell_side_angstrom": 10.473, "positions_angstrom": {"Hf": [[8.617, 2.194, 5.004], [8.312, 3.949, 2.17], [9.376, 9.468, 9.499], [1.722, 4.684, 7.72], [5.741, 5.066, 4.062], [7.935, 8.254, 4.301], [3.641, 2.646, 9.507], [9.554, 6.231, 9.582], [1.858, 7.882, 10.236], [7.041, 4.06, 9.464], [10.013, 5.209, 5.124], [7.374, 6.979, 7.078], [0.517, 2.285, 2.748], [6.921, 1.294, 7.751]], "O": [[10.042, 3.142, 1.115], [0.948, 9.229, 8.678], [1.751, 7.832, 1.868], [3.504, 8.456, 8.797], [7.166, 8.744, 6.109], [0.82, 0.259, 2.647], [3.968, 8.451, 3.024], [3.803, 0.25, 2.289], [4.414, 2.34, 1.037], [9.228, 7.762, 8.109], [10.251, 8.01, 0.177], [8.18, 5.228, 0.361], [8.198, 2.49, 8.988], [1.111, 6.613, 8.791], [9.371, 3.65, 6.299], [1.026, 5.916, 3.741], [4.411, 8.894, 5.768], [4.692, 1.203, 4.517], [8.825, 1.86, 2.883], [6.492, 0.724, 2.276], [7.146, 2.9, 0.825], [1.89, 9.104, 4.199], [4.484, 3.91, 5.317], [1.744, 4.088, 5.522], [6.413, 3.324, 7.395], [2.468, 4.313, 9.648], [8.922, 6.046, 2.612], [3.628, 6.127, 4.322], [3.126, 0.75, 8.769], [2.399, 2.283, 3.888], [1.772, 3.911, 2.18], [5.169, 4.778, 9.253], [6.141, 9.444, 3.942], [10.427, 4.287, 9.024], [2.06, 9.825, 0.467], [7.341, 3.742, 4.099], [7.623, 8.735, 2.239], [7.884, 7.761, 10.327], [5.894, 7.472, 8.533], [8.954, 0.025, 0.724], [8.909, 1.259, 6.929], [3.377, 6.593, 0.032], [8.009, 5.478, 8.349], [3.496, 5.789, 7.509], [0.579, 6.079, 6.572], [6.447, 5.097, 2.055], [2.475, 0.455, 6.31], [0.453, 5.767, 0.769], [3.499, 3.222, 7.567], [5.531, 10.072, 0.326], [9.97, 8.267, 3.493], [8.59, 6.59, 5.437], [0.236, 1.434, 4.919], [7.453, 9.994, 8.888], [1.114, 2.59, 7.48], [6.031, 5.789, 6.13], [1.849, 2.097, 0.108], [5.224, 0.091, 7.316], [8.748, 10.286, 4.2], [10.273, 0.915, 9.126], [5.646, 1.974, 9.321], [4.254, 3.929, 3.001], [6.55, 6.918, 3.582], [2.306, 8.148, 6.499], [5.673, 7.724, 1.012], [9.916, 3.723, 3.747], [6.899, 1.275, 5.677], [10.321, 9.076, 6.044]], "Ti": [[4.941, 4.341, 6.957], [0.136, 9.853, 4.487], [2.663, 4.554, 3.909], [8.236, 0.105, 2.31], [7.205, 6.731, 1.674], [5.439, 9.28, 2.187], [3.258, 7.927, 4.746], [5.666, 10.377, 5.4], [0.667, 7.885, 7.246], [1.054, 4.074, 0.425], [3.52, 9.656, 7.396], [2.34, 9.593, 2.38], [4.283, 6.492, 9.019], [9.76, 2.461, 8.019], [1.825, 2.006, 5.847], [0.215, 6.895, 2.422], [5.935, 1.514, 0.648], [6.403, 8.682, 9.859], [1.56, 0.555, 9.652], [4.045, 1.996, 3.088]]}}, "structure_relaxed_by_dft": {"cubic_cell_side_angstrom": 10.473, "positions_angstrom": {"Hf": [[8.622, 2.213, 5.014], [8.322, 3.95, 2.169], [9.372, 9.455, 9.5], [1.712, 4.694, 7.716], [5.744, 5.069, 4.062], [7.936, 8.266, 4.307], [3.648, 2.649, 9.5], [9.549, 6.219, 9.587], [1.862, 7.868, 10.236], [7.037, 4.048, 9.467], [10.009, 5.214, 5.11], [7.381, 6.972, 7.075], [0.515, 2.283, 2.754], [6.925, 1.284, 7.748]], "O": [[10.043, 3.15, 1.123], [0.946, 9.208, 8.683], [1.748, 7.832, 1.87], [3.505, 8.452, 8.808], [7.169, 8.74, 6.119], [0.823, 0.261, 2.651], [3.971, 8.46, 3.024], [3.794, 0.264, 2.292], [4.404, 2.347, 1.028], [9.23, 7.756, 8.103], [10.256, 7.997, 0.169], [8.184, 5.218, 0.366], [8.196, 2.479, 8.998], [1.108, 6.604, 8.785], [9.369, 3.667, 6.3], [1.03, 5.921, 3.74], [4.413, 8.897, 5.77], [4.676, 1.214, 4.522], [8.825, 1.865, 2.89], [6.489, 0.733, 2.281], [7.138, 2.904, 0.834], [1.894, 9.108, 4.199], [4.453, 3.915, 5.309], [1.736, 4.102, 5.521], [6.412, 3.312, 7.397], [2.455, 4.304, 9.64], [8.938, 6.034, 2.612], [3.645, 6.133, 4.314], [3.126, 0.748, 8.764], [2.394, 2.301, 3.891], [1.78, 3.906, 2.177], [5.155, 4.751, 9.252], [6.144, 9.449, 3.953], [10.418, 4.289, 9.013], [2.078, 9.819, 0.463], [7.346, 3.758, 4.102], [7.605, 8.751, 2.241], [7.892, 7.768, 10.325], [5.904, 7.46, 8.536], [8.964, 0.014, 0.722], [8.904, 1.28, 6.928], [3.377, 6.577, 0.032], [7.996, 5.477, 8.359], [3.493, 5.785, 7.507], [0.572, 6.087, 6.564], [6.448, 5.094, 2.056], [2.475, 0.458, 6.308], [0.465, 5.765, 0.767], [3.487, 3.221, 7.56], [5.543, 10.068, 0.341], [9.969, 8.267, 3.493], [8.588, 6.595, 5.432], [0.237, 1.436, 4.915], [7.453, 9.994, 8.89], [1.106, 2.594, 7.468], [6.028, 5.776, 6.128], [1.847, 2.094, 0.098], [5.224, 0.095, 7.312], [8.754, 10.282, 4.193], [10.276, 0.897, 9.103], [5.653, 1.972, 9.325], [4.265, 3.938, 2.993], [6.564, 6.914, 3.578], [2.31, 8.162, 6.504], [5.678, 7.717, 1.017], [9.918, 3.717, 3.75], [6.903, 1.267, 5.666], [10.33, 9.086, 6.048]], "Ti": [[4.941, 4.328, 6.946], [0.143, 9.865, 4.488], [2.674, 4.563, 3.915], [8.241, 0.12, 2.31], [7.193, 6.728, 1.678], [5.452, 9.281, 2.201], [3.252, 7.931, 4.759], [5.66, 10.393, 5.404], [0.651, 7.88, 7.247], [1.066, 4.07, 0.432], [3.505, 9.651, 7.394], [2.344, 9.594, 2.377], [4.283, 6.482, 9.016], [9.765, 2.466, 8.04], [1.829, 2.016, 5.845], [0.214, 6.897, 2.419], [5.932, 1.515, 0.653], [6.403, 8.679, 9.857], [1.564, 0.548, 9.654], [4.04, 2.003, 3.083]]}}, "run_times": ["melt and quench on the learned potential PET-MAD-S 1.6 (with VASP's single points, to correct its pressure), 6 runs (99 to 102 atoms): 6,593 to 8,088 s each on 4 vCPUs (AMD EPYC).", "r²SCAN+rVV10 relaxation in VASP, 6 runs (99 to 102 atoms): 494 to 1,477 s each on 16 vCPUs (AMD EPYC, Intel Xeon).", "r²SCAN response to a field in VASP, 4 runs (102 atoms): 988 to 2,543 s each on 16 vCPUs (AMD EPYC, Intel Xeon).", "r²SCAN+rVV10 force constants in VASP, 4 runs (102 atoms): 805 to 2,601 s each on 16 vCPUs (AMD EPYC, Intel Xeon).", "r²SCAN+rVV10 elastic constants in VASP, 6 runs (99 to 102 atoms): 1,392 to 2,574 s each on 16 vCPUs (AMD EPYC).", "HSE06 levels in VASP, 4 runs (102 atoms): 330 to 488 s each on 16 vCPUs (AMD EPYC).", "r²SCAN optical spectrum in VASP, 4 runs (102 atoms): 665 to 851 s each on 16 vCPUs (AMD EPYC, Intel Xeon)."]}